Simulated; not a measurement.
{"formula": "CuCrV4O12", "space_group": "C2", "property": "electric field gradients and quadrupole couplings", "method": {"name": "r²SCAN+U (U = 1 eV on Cr and 1 eV on V)", "program": "dft", "known_error": "In our tests on 74 crystals, none a known magnet or with a U, 83 quadrupole couplings lay typically 10% from the measured ones, but small ones can be far off, and in four salts with nearly degenerate d orbitals Fe's Mössbauer splittings were mostly 1.6 to 3 times too large."}, "notes": ["The gradients are for atoms at rest. Vzz is the tensor's principal value of largest size. A coupling is the size of eQVzz/h, for the isotope's tabulated quadrupole moment Q (Stone, IAEA, INDC(NDS)-0833, 2021). A site's number counts its element's sites in the structure's order.", "The gradients are those of the magnetic state, whose order, uneven filling of the orbitals or slight distortion can give a site a gradient or an asymmetry that the structure's symmetry forbids. Where it makes a site's atoms differ, the largest is given. An NQR line leaves out the hyperfine field of that order, which would split it.", "The remaining notes are on the crystal's structure and ground state.", "r²SCAN binds monovalent Cu in oxides too weakly against divalent Cu and the metal, by about 0.1 eV for each Cu atom in our test against measurement. So it makes Cu₂O unstable against CuO and Cu, though the real one is stable.", "In our tests on oxides, the gap in r²SCAN with a U missed measured ones by 0.5 eV on average, and was about as often too wide as too narrow.", "r²SCAN+U can choose the wrong magnetic order, or give one to a crystal that really has none."], "caution": "Some of these results are doubtful; see the notes after them.", "values": {"sites": {"Cu": {"Vzz_1e21_V_per_m2": 2.08, "asymmetry": 0.84, "Vzz_axis": "at 82° to its shortest bond (to O)", "isotope": "63Cu", "quadrupole_coupling_size_MHz": 11.1, "highest_NQR_line_MHz": 6.15}, "Cr": {"Vzz_1e21_V_per_m2": 1.0, "asymmetry": 0.25, "isotope": "53Cr", "quadrupole_coupling_size_MHz": 3.63, "highest_NQR_line_MHz": 1.83}, "V1": {"Vzz_1e21_V_per_m2": -3.44, "asymmetry": 0.59, "isotope": "51V", "quadrupole_coupling_size_MHz": 4.33, "highest_NQR_line_MHz": 0.894}, "V2": {"Vzz_1e21_V_per_m2": -4.15, "asymmetry": 0.56, "isotope": "51V", "quadrupole_coupling_size_MHz": 5.21, "highest_NQR_line_MHz": 1.08}, "O1": {"Vzz_1e21_V_per_m2": -5.34, "asymmetry": 0.15, "isotope": "17O", "quadrupole_coupling_size_MHz": 3.3, "highest_NQR_line_MHz": 0.986}, "O2": {"Vzz_1e21_V_per_m2": -3.86, "asymmetry": 0.43, "isotope": "17O", "quadrupole_coupling_size_MHz": 2.39, "highest_NQR_line_MHz": 0.693}, "O3": {"Vzz_1e21_V_per_m2": 3.68, "asymmetry": 0.26, "isotope": "17O", "quadrupole_coupling_size_MHz": 2.28, "highest_NQR_line_MHz": 0.674}, "O4": {"Vzz_1e21_V_per_m2": 4.11, "asymmetry": 0.41, "isotope": "17O", "quadrupole_coupling_size_MHz": 2.55, "highest_NQR_line_MHz": 0.74}, "O5": {"Vzz_1e21_V_per_m2": 4.03, "asymmetry": 0.19, "isotope": "17O", "quadrupole_coupling_size_MHz": 2.49, "highest_NQR_line_MHz": 0.743}, "O6": {"Vzz_1e21_V_per_m2": 3.37, "asymmetry": 0.66, "isotope": "17O", "quadrupole_coupling_size_MHz": 2.08, "highest_NQR_line_MHz": 0.584}}}, "structure": {"cell": {"a": 9.846, "b": 8.798, "c": 5.788, "beta": 110.06}, "sites": [["Cu", "2a", 0, 0.0016, 0], ["Cr", "2b", 0, 0.1724, 0.5], ["V", "4c", 0.1987, 0.5019, 0.4851], ["V", "4c", 0.208, 0.6852, 0.0015], ["O", "4c", 0.1083, 0.1688, 0.8624], ["O", "4c", 0.1198, 0.0089, 0.4262], ["O", "4c", 0.1302, 0.5874, 0.195], ["O", "4c", 0.1377, 0.323, 0.4676], ["O", "4c", 0.1474, 0.6077, 0.6985], ["O", "4c", 0.1561, 0.8627, 0.9869]], "relaxed_in": "r²SCAN+U (U = 1 eV on Cr and 1 eV on V)", "starting_structure": "a calculated one from the Alexandria database"}, "ground_state": {"method": "r²SCAN+U", "program": "dft", "energy_above_hull_meV_per_atom": 25, "magnetic_order": "ferromagnetic", "kind_of_order_is_decided_in_this_method": false}, "notes_on_the_results": {"notes": ["By Löwdin's projections, Cu's d orbitals hold 9.56 electrons, and dxy + dx²−y² − (dxz + dyz)/2 − dz² is −0.11, with z along the axis of Vzz. These counts move charge from anions to cations, so they compare only between sites with like neighbours, and to about 0.03 electron. A positive imbalance makes Vzz more positive, but uneven p orbitals, which aren't counted, often outweigh it.", "Where the asymmetry is near 1, Vzz's sign and axis say little.", "The remaining notes are on the crystal's structure and ground state.", "The magnetic order is undecided, since the lowest states are too close to rank with confidence.", "The gap depends on the order: in r²SCAN+U and on the same k-points, another state, with opposed spins and no net moment, has a gap that is 0.11 eV wider."]}, "run_times": {"this_property": ["r²SCAN+U single point with electric field gradients (18 atoms, 168 k-points, spin-polarised): 41 s on 16 vCPUs (AMD EPYC).", "r²SCAN+U single point (18 atoms, 168 k-points, spin-polarised): 43 s on 16 vCPUs (AMD EPYC).", "Together these used 22 vCPU-minutes."]}}